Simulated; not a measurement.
{"formula": "KZn2(BO3)Cl2", "space_group": "R32", "property": "doping limits", "method": {"name": "r²SCAN supercells of the charged native defects, at one k-point, corrected for their size, and set against HSE06's band edges", "program": "VASP 6.6.1, with our DFT code for the band edges and the permittivity, and pydefect 0.10.1 for the correction", "known_error": "Where two crystals' limits differed by 0.75 eV or more, the one with the lower value had reached the higher measured carrier density in 26 of 26 p-type pairs, mostly against three oxides, and 36 of 47 n-type ones, and in wide gaps the limits can be too hopeful by 0.7 eV or more."}, "notes": ["A limit is the Fermi level at which the first of these native defects costs nothing, and says nothing of whether a dopant dissolves or is shallow. The growth may be as rich in Cl as the element is at 0 K, and isn't limited by the hot gas.", "Aligned by the mean electrostatic potential, HSE06's valence-band top lies 0.91 eV below r²SCAN's, and its conduction-band bottom 0.34 eV above r²SCAN's, whose gap is 4.34 eV with the supercell's settings. HSE06 can make a gap this wide too narrow, and both limits too hopeful. In our tests the limits were up to 0.7 eV too hopeful in main-group oxides and nitrides, and the gaps fell shortest in salts, while those of titanates and a tantalate were about right. The chemical potentials are bounded by the crystal's competing phases, calculated in our DFT code with r²SCAN at 0 K, and by O₂ at 1000 K and 1 bar, with free energies from CODATA and the NIST-JANAF tables. Any lower form of its own formula is ignored.", "The remaining notes are on the crystal's structure and ground state.", "The gap in r²SCAN is typically 20 to 30% too narrow, by our tests."], "structure": {"cell": {"a": 4.948, "c": 26.383}, "sites": [["K", "3a", 0, 0, 0], ["Zn", "6c", 0, 0, 0.1944], ["B", "3b", 0, 0, 0.5], ["O", "9e", 0.2774, 0, 0.5], ["Cl", "6c", 0, 0, 0.2798]], "relaxed_in": "r²SCAN", "starting_structure": "a calculated one from the Materials Project"}, "values": {"host_band_gap_eV": 5.59, "p_type_limit_above_valence_band_eV": null, "n_type_limit_below_conduction_band_eV": null, "growth_for_these_limits": "the best for each doping"}, "ground_state": {"method": "r²SCAN", "program": "our DFT code", "energy_above_hull_meV_per_atom": 0, "magnetic_order": "none"}, "notes_on_the_results": {"notes": ["The limits are from vacancies of K, Zn, B, O and Cl; the vacancy of a whole BO₃ ion; interstitial K, Zn, B, O and Cl; the antisites O on K, O on Zn, O on B, Cl on O, Cl on K, Cl on Zn, Cl on B, K on O, K on Cl, Zn on O, Zn on Cl, Zn on K, B on O, B on Cl, B on Zn, O on Cl, K on Zn and Zn on B. Net charges are in brackets, with any spin. With its electrons paired, each is taken at its usual charges, or, if it has none, at growing charges of both signs, up to one that is too great for it, and beyond 4 only as far as its ions' full charges lead. Unpaired electrons are tried where one of those states has a level for them. A listed state needn't be the defect's stable one anywhere in the gap, and at a high charge may include carriers that the host traps beside it. No molecular ion was calculated as an interstitial. The supercell has 54 atoms, and its images lie 9.9 Å apart. There, at one mean-value k-point, away from Γ, VASP relaxed 149 defect structures with PBEsol, and then, with r²SCAN, each defect's best at each charge that it held. A relaxation stops, often at its first step in the second functional, once it is predicted to gain under 4 meV more in the first or 8 meV in the second, and that gain is counted. One that runs out of steps may have up to 50 meV left. The size correction (after Kumagai and Oba) uses a static permittivity of 4.6 to 5.6 by axis.", "p-type limit: not settled, since the whole cell rearranged around Zn on Cl (3+), which might pin first. The structures that did settle put it at 1.03 eV or more, counted from the valence-band top into the gap. With the Fermi level at that value, interstitial Zn (2+) and interstitial K (+) cost nothing. This is with chemical potentials, counted from the elements at 0 K, of −3.73 eV for K, −2.25 eV for Zn, −4.97 eV for B, −1.10 eV for O and −0.95 eV for Cl, in equilibrium with O₂ gas at 1000 K and 1 bar, solid Zn₄B₆O₁₃ from the Materials Project and solid ZnCl₂ from the Materials Project.", "In that growth, with the Fermi level at the valence-band top, the formation energies, in the order in which the donors would pin it, are −2.06 eV for interstitial Zn (2+), −1.03 eV for interstitial K (+), −0.81 eV for the Cl vacancy (+), −0.60 eV for Zn on K (+), −0.21 eV for B on Zn (+), −0.19 eV for the O vacancy (2+), −0.23 eV for the BO₃ vacancy (3+), 0.03 eV for Cl on O (+), 1.03 eV for Zn on Cl (2+, spin 1/2), 0.59 eV for interstitial Cl (+), 1.79 eV for interstitial B (3+), 1.91 eV for the BO₃ vacancy (2+, spin 1/2), 2.09 eV for Cl on B (2+), 2.53 eV for Zn on O (2+), 1.44 eV for interstitial Zn (+, spin 1/2), 2.37 eV for Zn on Cl (+), 2.39 eV for the O vacancy (+, spin 1/2), 3.52 eV for O on K (+), 7.32 eV for B on O (2+, spin 1/2), 3.79 eV for Cl on Zn (+, spin 1), 3.85 eV for Cl on B (+, spin 1/2), 4.68 eV for O on Zn (+, spin 1/2), 4.70 eV for O on B (+), 5.15 eV for Zn on O (+, spin 1/2) and 8.46 eV for B on O (+). For a lower form of interstitial B (3+), K on O (+), K on O (3+), K on Cl (2+), a lower form of Zn on O (2+), Zn on O (4+), B on O (3+), B on O (5+), B on Cl (2+) and B on Cl (4+) there is only a rough estimate from PBEsol, by which each would pin the Fermi level later. Interstitial Zn (2+) has 3 O at 2.24 to 2.48 Å and 3 Cl at 2.37 to 2.39 Å, and one K atom has moved 1.2 Å away from it.", "n-type limit: not settled, since a calculation gave no energy for interstitial O (2−), which might pin first. The structures that did settle put it at 0.98 eV or more, counted from the conduction-band bottom into the gap. With the Fermi level at that value, the K vacancy (−) costs nothing. This is with chemical potentials, counted from the elements at 0 K, of −2.14 eV for K, 0.00 eV for Zn, −1.76 eV for B, −3.27 eV for O and −2.34 eV for Cl, in equilibrium with elemental Zn, solid ZnO from the Materials Project, solid Zn₄B₆O₁₃ from the Materials Project and solid KCl from the Materials Project.", "In that growth, with the Fermi level at the conduction-band bottom, the formation energies, in the order in which the acceptors would pin it, are −0.98 eV for the K vacancy (−), −0.75 eV for interstitial Cl (−), −1.12 eV for Cl on K (2−), −0.78 eV for the Zn vacancy (2−), 0.28 eV for K on Zn (−), 1.11 eV for Zn on B (2−, spin 1/2), 1.70 eV for the B vacancy (3−), 0.57 eV for Zn on B (−), 0.67 eV for O on Cl (−), 0.77 eV for the Cl vacancy (−), 1.96 eV for Cl on Zn (2−, spin 1/2), 3.58 eV for the B vacancy (2−, spin 1/2), 5.46 eV for O on B (3−), 3.93 eV for O on Zn (2−), 2.05 eV for Cl on K (−, spin 1/2), 4.42 eV for B on O (2−, spin 1/2), 2.38 eV for Zn on Cl (−), 2.74 eV for the Zn vacancy (−, spin 1/2), 6.39 eV for O on B (2−, spin 1/2), 6.77 eV for B on Cl (2−, spin 1), 4.18 eV for O on K (−), 4.18 eV for Cl on Zn (−), 4.69 eV for B on O (−), 6.07 eV for O on Zn (−, spin 1/2), 6.38 eV for B on Cl (−, spin 1/2) and 8.32 eV for O on B (−). Where a defect costs more at a greater charge, by these energies it never takes that charge with the Fermi level in the gap. For O on K (3−), O on Zn (4−), O on B (5−), Cl on Zn (3−), Cl on B (2−), Cl on B (4−), K on O (−), K on O (3−), Zn on O (2−), Zn on O (4−), Zn on Cl (3−), B on O (3−) and B on Cl (4−) there is only a rough estimate from PBEsol, by which each would pin the Fermi level later. Around the K vacancy (−), its 6 nearest Cl (at first 3.19 Å away) move about 0.15 Å outwards.", "O on K (3+), O on K (2+), O on Zn (2+), O on B (3+), O on B (2+), Cl on K (2+), Cl on K (+), Cl on Zn (3+), Cl on Zn (2+), Cl on B (4+), Cl on B (3+), K on Cl (4+) and K on Cl (3+) are left out, since each doesn't hold that charge here, and takes electrons from the valence band or from distant atoms. Cl on K (4−), Cl on K (3−), K on Cl (2−), K on Cl (−) and B on Cl (3−) are left out, since each doesn't hold that charge here, and gives electrons to the conduction band or to distant atoms. Whether a defect holds a charge was tested only in PBEsol or r²SCAN, so a state that is left out might be held with the Fermi level between r²SCAN's band edge and HSE06's. One of the runs for each of O on K (3−) and O on Zn (4−) gave no usable energy, so a cheaper form may have been missed."]}, "run_times": {"this_property": ["Our DFT code, r²SCAN single point (9 atoms, 50 k-points): 5 s on 4 vCPUs (AMD EPYC).", "Our DFT code, HSE06 single point with band energies (9 atoms, 32 k-points, bands at 1 k-point): 23 s on 16 vCPUs (AMD EPYC).", "Our DFT code, r²SCAN single point with band energies (9 atoms, 108 k-points, bands at 4 k-points): 5 s on 4 vCPUs (AMD EPYC).", "Our DFT code, r²SCAN DFPT Γ-point phonons, permittivity and Born charges with their ground state (9 atoms, 50 k-points, further k-points of its own for the field's response): 16 s on 16 vCPUs (AMD EPYC).", "pydefect, finite-size charge corrections, 200 runs: 2 to 3 s each on 4 vCPUs, summing to 8.8 min.", "Our DFT code, r²SCAN DFPT permittivity and Born charges with their ground state (9 atoms, 50 k-points, further k-points of its own for the field's response): 7 s on 16 vCPUs (AMD EPYC).", "Our DFT code, RPA@r²SCAN dielectric matrix at one q-point with its ground state (9 atoms, 4 k-points, 778 empty bands, 150 eV screening cutoff): 8 s on 16 vCPUs (AMD EPYC).", "Our DFT code, DD-RSH-CAM single point (9 atoms, 32 k-points): 33 s on 16 vCPUs (Intel Xeon).", "Our DFT code, DD-RSH-CAM's screened stand-in single point with band energies (9 atoms, 32 k-points, bands at 1 k-point): 23 s on 16 vCPUs (AMD EPYC).", "Its runs, timed or not, include those on the perfect crystal, and any on an element, but not those behind its hull of competing phases."]}}